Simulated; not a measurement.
{"formula": "AgTaTeO6", "space_group": "P-31c", "property": "lattice thermal conductivity", "of": {"temperature_K": 300}, "method": {"name": "the phonons' Boltzmann equation with three-phonon, four-phonon and isotope scattering, and wave-like tunnelling between branches, on forces from r²SCAN", "program": "The DFT code, phono3py 4.13 and FourPhonon 1.3, with our own scripts for the force constants", "known_error": "In our test of r²SCAN near 300 K on 44 crystals that are bonded in three dimensions, it lay typically 13% above single crystals' measured values and 50% above polycrystals', and one in ten was off by a factor of 2."}, "notes": ["The crystal is taken as perfectly ordered, and any mixing of its elements on one kind of site, as in a solid solution, would usually lower the conductivity, and greatly if their masses differ widely.", "The conductivity is a mean over directions, for the perfect lattice as it is at 0 K, whether or not that survives to this temperature.", "The force constants were fitted to the forces in 78 randomly displaced supercells, with Born charges found by perturbation theory with r²SCAN.", "The strongest bonds set the cubic forces' share, which says little of a loosely held atom.", "The carriers' medians are weighted by the heat that each mode carries, and that of the free path needn't be the product of the other two. These medians follow whichever modes still carry the heat, so more scattering can raise them.", "The carriers' speed along a direction is only its part that way, and the figures that name no direction are of the mean.", "Branches are counted from the lowest at each wavevector.", "The phonons' mesh has 405 wavevectors, and a listed mode's share of the heat is that of all its equivalent wavevectors together. The modes nearest Γ also stand for the longer waves that the mesh misses, so their shares, and those of the lowest frequencies, depend on the mesh. The four-phonon rates are sampled at random, so the lifetime and share of a mode that is scattered mostly that way can be far off.", "Tunnelling between branches is in the conductivity, and is left out of the shares of the heat and of the medians.", "Wavevectors q are in the reciprocal axes of the conventional cell.", "The values leave out spin–orbit coupling.", "The remaining notes are on the crystal's structure and ground state.", "r²SCAN puts Cu's and Ag's filled d levels too high, so such a compound's gap is typically 0.8 to 1.5 eV too narrow, and can close."], "caution": "Some of these results are doubtful; see the notes after them.", "structure": {"cell": {"a": 5.292, "c": 10.195}, "sites": [["Ag", "2b", 0, 0, 0], ["Ta", "2c", "1/3", "2/3", 0.25], ["Te", "2d", "2/3", "1/3", 0.25], ["O", "12i", 0.0089, 0.3876, 0.6446]], "relaxed_in": "r²SCAN", "starting_structure": "a calculated one from the Alexandria database"}, "values": {"conductivity_W_per_m_K": 2.2, "conductivity_by_axis_W_per_m_K": {"a": 3.0, "b": 3.0, "c": 0.77}, "isotopically_pure_conductivity_W_per_m_K": 2.2, "conductivity_in_100_nm_grains_W_per_m_K": 2.0, "conductivity_by_axis_within_one_100_nm_grain_W_per_m_K": {"a": 2.6, "b": 2.6, "c": 0.67}, "frequency_below_which_heat_is_carried_in_100_nm_grains_cm-1": {"50%": 62, "90%": 255}, "percent_of_heat_by_the_lowest_three_branches_in_100_nm_grains": 24, "lattice_thermal_diffusivity_mm2_per_s": 0.97, "isochoric_heat_capacity_MJ_per_m3_K": 2.28, "heat_carriers": {"median_free_path_nm": 8.1, "median_speed_km_per_s": 2.1, "median_lifetime_ps": 4.3, "percent_of_heat_capacity_that_carries_half_the_heat": 3.0}, "heat_carriers_along_the_best_direction": {"median_speed_km_per_s": 1.9, "median_lifetime_ps": 4.1, "percent_of_heat_capacity_that_carries_half_the_heat": 1.6}, "heat_carriers_along_the_worst_direction": {"median_speed_km_per_s": 1.1, "median_lifetime_ps": 6.0, "percent_of_heat_capacity_that_carries_half_the_heat": 0.6}, "frequency_below_which_heat_is_carried_cm-1": {"50%": 59, "90%": 247}, "percent_of_heat_by_frequency_cm-1": {"0 to 50": 37, "50 to 100": 27, "100 to 150": 13, "150 to 200": 7, "200 to 250": 6, "250 to 300": 3, "300 to 350": 2, "over 350": 4}, "percent_of_heat_by_branch": {"1": 6, "2": 10, "3": 9, "4": 22, "5": 6, "6": 3, "7 to 54": 43}, "modes_that_carry_the_most_heat": [{"branch": 4, "at": "q = (1/9, 0, 0)", "equivalent_wavevectors": 6, "frequency_cm-1": 45, "speed_km_per_s": 5.2, "lifetime_ps": 9.9, "percent_of_heat": 6.3}, {"branch": 4, "at": "q = (1/9, 0, 1/5)", "equivalent_wavevectors": 12, "frequency_cm-1": 46, "speed_km_per_s": 4.3, "lifetime_ps": 7.2, "percent_of_heat": 5.2}, {"branch": 5, "at": "q = (1/9, 0, 2/5)", "equivalent_wavevectors": 12, "frequency_cm-1": 50, "speed_km_per_s": 4.1, "lifetime_ps": 6.0, "percent_of_heat": 3.0}, {"branch": 1, "at": "q = (1/9, 0, 1/5)", "equivalent_wavevectors": 12, "frequency_cm-1": 19, "speed_km_per_s": 2.0, "lifetime_ps": 14, "percent_of_heat": 2.1}, {"branch": 5, "at": "q = (1/9, 0, 0)", "equivalent_wavevectors": 6, "frequency_cm-1": 52, "speed_km_per_s": 3.8, "lifetime_ps": 9.2, "percent_of_heat": 1.8}, {"branch": 6, "at": "q = (1/9, 0, 2/5)", "equivalent_wavevectors": 12, "frequency_cm-1": 56, "speed_km_per_s": 2.7, "lifetime_ps": 7.9, "percent_of_heat": 1.6}, {"branch": 2, "at": "q = (2/9, −1/9, 1/5)", "equivalent_wavevectors": 6, "frequency_cm-1": 33, "speed_km_per_s": 2.2, "lifetime_ps": 21, "percent_of_heat": 1.6}, {"branch": 2, "at": "q = (1/9, 0, 0)", "equivalent_wavevectors": 6, "frequency_cm-1": 18, "speed_km_per_s": 2.2, "lifetime_ps": 14, "percent_of_heat": 1.6}], "heat_capacity_weighted_anharmonic_linewidth_percent_of_frequency": 2.8, "cubic_forces_at_classical_thermal_displacements_percent_of_harmonic": 14, "four_phonon_percent_of_heat_carrying_phonons_scattering": 16, "tunnelling_percent_of_conductivity": 10}, "ground_state": {"method": "r²SCAN", "program": "dft", "energy_above_hull_meV_per_atom": 36, "magnetic_order": "none"}, "notes_on_the_results": {"notes": ["The conductivity would be 22% higher without four-phonon scattering, and 1% lower in the relaxation-time approximation.", "Our own correction for the longest sound waves, which phono3py's mesh samples poorly, gives 7% of the conductivity.", "The grains' walls are taken to scatter every phonon. The conductivity in grains includes 0.23 W/(m K) of tunnelling, which was calculated again with the walls' scattering added to the modes' widths. The values by axis within one grain include tunnelling.", "Tunnelling isn't calculated again for the mean values without four-phonon scattering and with one isotope of each element, but is held at 0.23 W/(m K).", "By the fitted force constants, the lowest optical mode at Γ is 28 cm⁻¹, moving the atoms mostly perpendicular to c, with 45% of its kinetic energy on Ta, 31% on Te and 24% on O; and the lowest mode of the waves that double the cell, at A, is 19 cm⁻¹, moving the atoms mostly perpendicular to c, with 38% of its kinetic energy on Ta, 27% on Te, 20% on O and 15% on Ag. Under 40 cm⁻¹ the fit can be off by tens of cm⁻¹, and can hide a weak instability. A mode can be low because its atoms are heavy, so these shares needn't show which atom is held most loosely.", "A separate calculation of its harmonic spectrum, by frozen waves, found no imaginary mode at its own wavevectors."]}, "run_times": {"this_property": ["Drawing of randomly displaced supercells: 2 s on 4 vCPUs (AMD EPYC).", "r²SCAN single point, 82 runs: from 8 s (54 atoms, 2×2×2 k-mesh) to 38 s (90 atoms, 12 k-points) on 16 vCPUs (AMD EPYC), summing to 22 min.", "r²SCAN DFPT permittivity and Born charges with their ground state (18 atoms, 108 k-points, further k-points of its own for the field's response): 44 s on 16 vCPUs (AMD EPYC).", "phono3py and FourPhonon, phonon Boltzmann transport with three-phonon scattering and randomly sampled four-phonon processes, after a fit of force constants to given forces (18 atoms, 405 three-phonon q-points): 3.5 min on 16 vCPUs (AMD EPYC).", "Together these used 7.1 vCPU-hours."]}}